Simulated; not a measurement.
{"material": "amorphous WO₃", "defect": "Co in place of W", "method": "These results are calculated by density functional theory, in the hybrid HSE06 unless a key names another functional. The film is modelled by 6 periodic cells, with no surface, which were chosen from 7 for a low energy and a wide gap. First the learned potential PET-MAD-S 1.6 quenched them from the melt at about 70 K/ps, with springs to keep hot anions from pairing. r²SCAN then aged each by keeping whichever of over 100 local disturbances lowered it, and r²SCAN+rVV10 relaxed it to zero stress. Plain r²SCAN then relaxed its atoms once more. Each site is a random W atom of a cell. The film only relaxes about the defect, and isn't melted or annealed with it, so an impurity that was there during growth may be bonded otherwise. Our plane-wave PAW DFT code relaxed each charge at fixed volume and spin, first in r²SCAN (500 eV) from distorted starts and from the neighbouring charges' structures, and then in HSE06 (450 eV) from the best of those, at Γ. Spin–orbit coupling and zero-point motion are left out. Charged cells have Kumagai and Oba's correction, and vertical levels that of Gake et al., both in our own code, with the film's dielectric constants from perturbation theory in r²SCAN, at Γ in one to three of its cells.", "known_error": "In our tests, mostly on vacancies, H and main-group guests in oxides and nitrides, a site's thermodynamic level in HSE06 moved by 0.05 eV in VASP at the same structures (root mean square), by 0.2 in a cell four times as large, and by 0.2 with 60% more starts, which moved a mean of six sites by 0.1. Most hardly moved, and a few by 1 eV or more. Those starts moved HSE06's vertical levels by 0.4 eV, and formation energies in both HSE06 and r²SCAN by 0.2, apart from two sites in Si₃N₄. Where we compared them, HSE06's gaps of such cells lay from about 1.5 eV under measured ones (SiO₂ and AlN) to about 1 over (Nb₂O₅), so whether a level near an edge is in a real film's gap isn't settled.", "check_against_measurements": "In HSE06, eleven vertical levels in amorphous oxides were 0.9 eV from measured absorption, photoemission and detrapping energies (root mean square), which misses our bar of 0.6, though an absorption also has the attraction that these leave out. The error in a change was 1.2 eV, against 2.1 for predicting none. HSE06's thermodynamic levels in two silicate glasses failed against redox potentials in melts: under 80% of pairs were in order, and changes were worse than predicting none. A melt compensates each charge and these cells don't, and the errors follow the defect's charge, by about 1 eV for each unit.", "definitions": "A level is the Fermi level at which two relaxed charges are equal in energy, whatever barrier lies between them. A vertical level keeps the atoms of its first charge, and has no attraction between electron and hole. Each method's edges are its own highest filled and lowest empty levels of the same cell with nothing added. They can be tail states, and they and the film's own traps can lie on the miscoordinated atoms that a fast quench leaves. U is the level at which a charge gains an electron less that at which it loses one. It is given only at sites where every carrier is on or beside the defect, and the spin on the Co changes in both steps with no bond between anions made or broken, so its mean needn't be the difference of the mean levels. A carrier counts as spread if under about half of it lies in a sphere of 15 atoms' volume. So small a cell can't hold a shallow, hydrogen-like state. A state with no unpaired electron is spin-restricted. Each method has its own state of each charge, which is the lowest that it found, except that one with a spread carrier has to be 0.7 eV lower to count, and one with a carrier trapped elsewhere 0.5 eV. Charges that weren't tried can be lower, as the film itself can trap further carriers. A bond is any contact within 0.45 Å of the covalent radii's sum that no third atom bridges at over 80°. Formation energies have the Fermi level at the method's own valence edge, and exchange atoms with fcc Co and bcc W. They leave out what the glass itself gained, where undoing the defect shows a gain. If the Co held all the change, its formal valence would be the charge plus 6. An atom's spin or share is that in its Voronoi cell.", "charges_tried": ["0", "−1", "−2", "−3", "−4"], "charges_left_out_as_too_large_for_the_cell": ["−5"], "site": "2 of 6", "place_angstrom": [5.26, 7.28, 3.53], "bonds_of_the_W_that_was_there_in_r2scan": "O at 1.80, O at 1.84, O at 1.88, O at 1.94, O at 2.03, O at 2.03 Å", "the_host_cells_atoms_by_number_of_bonds_in_r2scan": {"O": {"1": 19, "2": 58, "3": 4}, "W": {"5": 15, "6": 12}}, "structure_before_relaxing_made_from_the_r2scan_host": {"lattice_angstrom": [[9.794, -2.125, -1.981], [-2.135, 13.825, -0.435], [-2.049, -0.356, 15.87]], "positions_angstrom": {"O1": [0.78, 3.39, 9.56], "O2": [3.49, 8.09, 4.12], "O3": [7.04, 2.74, 9.49], "O4": [1.78, 6.83, 13.03], "O5": [-0.27, 7.88, 4.5], "O6": [2.2, 2.24, 11.39], "O7": [0.36, 8.74, 12.01], "O8": [5.17, 2.15, 13.73], "O9": [0.74, 8.05, 9.53], "O10": [2.7, 1.98, 8.86], "O11": [0.16, 4.12, 12.23], "O12": [7.6, 4.04, 3.63], "O13": [1.6, 5.73, 10.34], "O14": [3.06, 12.86, 13.17], "O15": [6.7, 0.85, 7.59], "O16": [-3.79, 3.27, 6.78], "O17": [1.76, 8.35, 6.34], "O18": [1.14, 0.55, 2.62], "O19": [4.11, 7.85, 7.88], "O20": [4.82, 11.45, 7.98], "O21": [-0.67, 11.83, 12.25], "O22": [6.52, 8.84, 3.23], "O23": [2.65, 3.65, 4.34], "O24": [5.3, 9.58, 9.91], "O25": [6.31, 9.47, 0.43], "O26": [5.66, 7.58, 5.26], "O27": [7.62, 1.53, 2.69], "O28": [-0.51, 7.17, 7.31], "O29": [4.57, 9.78, -1.5], "O30": [6.61, 11.49, 11.21], "O31": [6.63, 1.05, 11.46], "O32": [2.16, 10.66, 11.9], "O33": [4.09, 12.03, 10.43], "O34": [2.71, 9.66, 9.32], "O35": [6.29, 10.6, 5.08], "O36": [6.04, -1.4, 5.83], "O37": [7.24, 10.96, 8.69], "O38": [0.91, 2.49, 6.71], "O39": [-0.95, 12.37, 6.04], "O40": [4.49, 6.76, 13.22], "O41": [4.12, 0.53, 11.91], "O42": [4.49, 6.75, 10.45], "O43": [-1.43, 12.28, 0.73], "O44": [1.27, 5.13, 7.83], "O45": [3.73, 10.32, 1.22], "O46": [3.11, 4.63, 12.0], "O47": [-1.84, 11.45, 8.54], "O48": [4.05, 9.77, 6.14], "O49": [-1.33, 9.64, 6.51], "O50": [4.67, 7.76, 1.75], "O51": [3.35, -2.22, 14.69], "O52": [6.8, 6.34, 3.0], "O53": [5.23, 2.81, 2.49], "O54": [-1.17, 12.67, 15.07], "O55": [3.34, 6.13, 5.99], "O56": [4.64, 10.45, 12.72], "O57": [8.07, -0.23, 9.7], "O58": [1.12, 7.19, -2.17], "O59": [-1.34, 3.92, 7.62], "O60": [4.84, 0.87, 9.53], "O61": [8.77, 12.58, -2.27], "O62": [6.22, 11.8, -0.82], "O63": [7.95, -0.48, 4.18], "O64": [2.14, -0.45, 10.26], "O65": [5.45, 3.62, 5.12], "O66": [0.21, 10.73, 9.99], "O67": [8.89, 9.77, 1.45], "O68": [9.02, -2.04, 2.27], "O69": [4.41, 5.65, 3.75], "O70": [6.64, -0.77, 1.62], "O71": [-0.5, 9.56, 14.3], "O72": [-0.48, 2.97, 0.3], "O73": [-2.44, 10.33, 10.89], "O74": [-2.66, 11.1, 14.05], "O75": [-1.06, 5.86, 9.65], "O76": [9.3, 0.35, 1.03], "O77": [1.97, 3.11, 1.66], "O78": [3.4, 3.76, 6.96], "O79": [1.06, 7.68, 15.47], "O80": [2.87, 8.23, 11.2], "O81": [6.25, 12.9, 6.28], "W82": [-1.37, 7.89, 5.78], "W83": [4.08, 8.39, 9.59], "W84": [7.8, 10.71, 0.57], "W85": [3.86, 4.46, 5.2], "W86": [0.3, 6.44, 8.84], "W87": [5.02, 11.34, 6.17], "W88": [3.14, 0.95, 10.46], "W89": [7.45, 0.43, 5.83], "W90": [0.37, 7.89, 13.74], "W91": [-0.54, 11.38, 13.96], "W92": [6.66, 1.11, 9.43], "W93": [7.64, 9.24, 4.65], "W94": [8.11, -0.36, 2.34], "W95": [3.12, 11.07, 13.69], "W96": [0.65, 2.07, 1.54], "W97": [-1.53, 11.64, 10.33], "W98": [1.44, 4.02, 11.14], "W99": [1.84, 3.31, 7.85], "W100": [6.46, 2.58, 3.63], "W101": [1.38, 9.58, 10.7], "W102": [4.5, 9.05, 0.44], "W103": [3.37, 8.0, 5.96], "W104": [5.62, 11.82, 9.71], "W105": [3.34, 6.47, 12.02], "W106": [-3.26, 12.57, 14.91], "W107": [5.8, 0.74, 13.03], "Co108": [5.26, 7.28, 3.53]}}, "gap_in_hse06_ev": 3.94, "gap_in_r2scan_ev": 2.89, "levels": [{"charges": "0/−1", "above_valence_edge_in_hse06_ev": 2.37, "below_conduction_edge_in_hse06_ev": 1.57, "above_valence_edge_in_r2scan_ev": 1.13, "notes_on_hse06": ["Here a carrier lies mainly on the film's atoms beyond the defect's first neighbours at charge 0, in a trap that the film has anyway or that the defect made."]}, {"charges": "−1/−2", "above_valence_edge_in_hse06_ev": 2.26, "below_conduction_edge_in_hse06_ev": 1.68, "above_valence_edge_in_r2scan_ev": 0.81, "notes_on_hse06": ["Here neither charge is the lowest anywhere in the gap."]}, {"charges": "−2/−3", "above_valence_edge_in_hse06_ev": 1.42, "below_conduction_edge_in_hse06_ev": 2.52, "above_valence_edge_in_r2scan_ev": 1.37}, {"charges": "−3/−4", "above_valence_edge_in_hse06_ev": 2.64, "below_conduction_edge_in_hse06_ev": 1.3, "above_valence_edge_in_r2scan_ev": 2.21}, {"charges": "0/−2", "above_valence_edge_in_hse06_ev": 2.31, "below_conduction_edge_in_hse06_ev": 1.63, "above_valence_edge_in_r2scan_ev": 0.97, "notes_on_hse06": ["Here a carrier lies mainly on the film's atoms beyond the defect's first neighbours at charge 0, in a trap that the film has anyway or that the defect made."]}, {"charges": "−1/−3", "above_valence_edge_in_hse06_ev": 1.84, "below_conduction_edge_in_hse06_ev": 2.1, "above_valence_edge_in_r2scan_ev": 1.09}, {"charges": "0/−3", "above_valence_edge_in_hse06_ev": 2.01, "below_conduction_edge_in_hse06_ev": 1.92, "above_valence_edge_in_r2scan_ev": 1.1, "notes_on_hse06": ["Here a carrier lies mainly on the film's atoms beyond the defect's first neighbours at charge 0, in a trap that the film has anyway or that the defect made."]}], "vertical_levels": [{"from_charge": "−1", "to_charge": "0", "above_valence_edge_in_hse06_ev": 0.05, "below_conduction_edge_in_hse06_ev": 3.89}, {"from_charge": "−1", "to_charge": "−2", "above_valence_edge_in_hse06_ev": 3.35, "below_conduction_edge_in_hse06_ev": 0.59}, {"from_charge": "−2", "to_charge": "−1", "above_valence_edge_in_hse06_ev": 1.25, "below_conduction_edge_in_hse06_ev": 2.69}, {"from_charge": "−3", "to_charge": "−2", "above_valence_edge_in_hse06_ev": 0.4, "below_conduction_edge_in_hse06_ev": 3.54}, {"from_charge": "−3", "to_charge": "−4", "above_valence_edge_in_hse06_ev": 3.91, "below_conduction_edge_in_hse06_ev": 0.02}, {"from_charge": "−4", "to_charge": "−3", "above_valence_edge_in_hse06_ev": 1.73, "below_conduction_edge_in_hse06_ev": 2.2}], "states_in_hse06": [{"charge": "0", "unpaired_electrons": 3, "carriers": "some trapped elsewhere in the film", "lowest_of_the_charges_tried_at_fermi_levels": "below 2.01 eV", "formation_energy_in_r2scan_ev": 7.54, "bonds_of_the_added_Co": "O at 1.89, O at 1.98, O at 1.99, O at 2.01 Å", "new_bonds_between_anions": ["O52–O69 at 1.19 Å"], "atoms_with_most_spin": [{"atom": "Co108", "spin": 2.73}], "trapped_pairs": [{"what": "two holes, in a new bond", "mainly_on": [{"atom": "O52", "from_the_added_atom_angstrom": 3.9, "bonds": "O at 1.19 Å"}, {"atom": "O69", "from_the_added_atom_angstrom": 4.4, "bonds": "O at 1.19 Å"}]}], "other_minima": [{"uncorrected_energy_over_this_in_hse06_ev": 0.6, "unpaired_electrons": 3, "carriers": "on or beside the defect"}, {"uncorrected_energy_over_this_in_hse06_ev": 1.05, "unpaired_electrons": 3, "carriers": "on or beside the defect"}], "unpaired_electrons_tried_in_either_method": [1, 3], "starts": {"HSE06": 3, "r²SCAN": 29}, "largest_force_ev_per_angstrom": 0.019, "relaxed_positions_of_atoms_that_moved_over_0.15_angstrom": {"O1": [0.92, 3.41, 9.45], "O2": [2.53, 7.22, 5.36], "O3": [7.89, 2.51, 9.31], "O5": [-0.65, 8.33, 4.52], "O6": [2.52, 2.32, 11.18], "O7": [0.46, 8.89, 11.98], "O9": [0.66, 8.23, 9.54], "O10": [3.11, 2.4, 8.64], "O11": [0.51, 3.97, 12.22], "O12": [7.69, 4.11, 3.81], "O15": [6.89, 0.64, 7.62], "O16": [-3.92, 3.23, 6.93], "O17": [2.82, 7.53, 8.13], "O18": [0.98, 0.55, 2.76], "O19": [5.1, 8.29, 7.96], "O22": [6.59, 8.23, 3.22], "O23": [4.29, 5.39, 4.06], "O24": [5.15, 9.72, 10.11], "O26": [5.18, 7.73, 5.3], "O28": [0.43, 7.38, 6.93], "O31": [6.91, 1.06, 11.42], "O32": [2.25, 10.76, 11.85], "O33": [4.19, 12.2, 10.39], "O34": [2.73, 9.83, 9.28], "O35": [5.94, 10.22, 5.1], "O36": [5.85, -1.46, 5.97], "O37": [7.24, 10.7, 8.74], "O38": [0.74, 2.26, 6.92], "O39": [-1.21, 11.77, 6.35], "O40": [4.47, 6.97, 13.15], "O41": [4.4, 0.54, 11.65], "O42": [4.54, 6.87, 10.38], "O44": [1.48, 5.09, 7.64], "O45": [3.56, 10.25, 1.17], "O46": [3.25, 4.78, 11.84], "O47": [-2.21, 10.93, 8.74], "O48": [3.58, 9.67, 6.21], "O49": [-1.91, 9.02, 6.97], "O50": [4.41, 7.71, 1.67], "O52": [6.34, 4.95, 0.59], "O53": [5.2, 2.94, 3.02], "O55": [4.45, 5.82, 6.84], "O57": [8.33, -0.42, 9.62], "O58": [1.07, 7.3, -2.4], "O59": [-1.48, 3.74, 7.48], "O60": [5.28, 1.33, 9.41], "O61": [8.81, 12.57, -2.11], "O63": [7.62, -0.59, 4.1], "O64": [2.69, -0.19, 9.66], "O65": [5.89, 3.64, 5.62], "O66": [0.17, 10.88, 10.05], "O67": [8.7, 9.83, 1.63], "O68": [8.77, -2.05, 2.26], "O69": [5.56, 4.83, -0.3], "O70": [6.45, -0.68, 1.52], "O73": [-2.37, 10.01, 11.29], "O74": [-2.67, 11.12, 14.2], "O75": [-0.8, 6.08, 8.92], "O76": [9.13, 0.35, 1.06], "O77": [1.89, 3.08, 1.94], "O78": [2.99, 3.52, 6.1], "O79": [1.02, 7.67, 15.31], "O81": [6.15, 12.59, 6.07], "W82": [-1.08, 7.73, 6.03], "W83": [4.13, 8.41, 9.45], "W84": [7.65, 10.68, 0.65], "W85": [4.39, 4.58, 5.6], "W86": [0.78, 6.63, 8.73], "W87": [4.79, 11.17, 6.2], "W88": [3.58, 1.14, 10.18], "W89": [7.35, 0.23, 5.86], "W90": [0.34, 7.96, 13.6], "W92": [7.12, 1.03, 9.48], "W93": [7.19, 8.8, 4.79], "W94": [7.9, -0.39, 2.31], "W97": [-1.68, 11.28, 10.43], "W98": [1.68, 3.99, 11.02], "W99": [1.83, 3.28, 7.68], "W100": [6.55, 2.53, 3.94], "W101": [1.48, 9.74, 10.62], "W103": [3.72, 7.82, 6.41], "W104": [5.7, 11.66, 9.8], "W105": [3.34, 6.63, 11.96], "W107": [5.93, 0.69, 12.96], "Co108": [4.93, 7.17, 3.41]}}, {"charge": "−1", "unpaired_electrons": 4, "carriers": "on or beside the defect", "formation_energy_in_r2scan_ev": 8.67, "correction_included_in_hse06_ev": 0.05, "bonds_of_the_added_Co": "O at 1.82, O at 1.87, O at 1.89, O at 1.89, O at 2.27 Å", "new_bonds_between_anions": ["O26–O55 at 1.45 Å"], "atoms_with_most_spin": [{"atom": "Co108", "spin": 3.19}, {"atom": "O69", "spin": 0.21, "from_the_added_atom_angstrom": 1.8, "bonds": "Co at 1.82, W at 1.83 Å"}, {"atom": "O22", "spin": 0.14, "from_the_added_atom_angstrom": 1.9, "bonds": "W at 1.81, Co at 1.89 Å"}, {"atom": "O52", "spin": 0.14, "from_the_added_atom_angstrom": 1.9, "bonds": "W at 1.80, Co at 1.87 Å"}], "other_minima": [{"uncorrected_energy_over_this_in_hse06_ev": 0.58, "unpaired_electrons": 4, "carriers": "some trapped elsewhere in the film"}, {"uncorrected_energy_over_this_in_hse06_ev": 1.08, "unpaired_electrons": 4}, {"uncorrected_energy_over_this_in_hse06_ev": 1.12, "unpaired_electrons": 2}, {"uncorrected_energy_over_this_in_hse06_ev": 1.24, "unpaired_electrons": 4}, {"uncorrected_energy_over_this_in_hse06_ev": 1.21, "unpaired_electrons": 2}, {"uncorrected_energy_over_this_in_hse06_ev": 1.3, "unpaired_electrons": 2}], "unpaired_electrons_tried_in_either_method": [0, 2, 4], "starts": {"HSE06": 9, "r²SCAN": 33}, "largest_force_ev_per_angstrom": 0.028, "relaxed_positions_of_atoms_that_moved_over_0.15_angstrom": {"O2": [2.2, 7.18, 5.45], "O3": [7.24, 2.57, 9.3], "O5": [-0.37, 8.11, 4.4], "O6": [2.29, 2.38, 11.39], "O7": [0.41, 8.96, 12.13], "O9": [0.54, 8.24, 9.73], "O10": [2.93, 2.3, 8.87], "O12": [8.09, 3.86, 3.89], "O15": [6.61, 0.63, 7.55], "O17": [2.63, 7.43, 8.18], "O19": [4.91, 8.27, 7.97], "O20": [4.58, 11.28, 8.04], "O22": [6.19, 8.51, 3.49], "O23": [3.16, 3.11, 4.32], "O24": [5.14, 9.68, 10.14], "O26": [5.05, 7.33, 5.47], "O27": [7.86, 1.4, 2.78], "O28": [-0.07, 7.47, 7.21], "O35": [5.84, 10.12, 5.38], "O36": [5.74, -1.58, 5.87], "O39": [-1.48, 12.37, 5.97], "O40": [4.45, 6.91, 13.18], "O45": [3.91, 10.03, 1.49], "O48": [3.41, 9.56, 6.19], "O50": [4.84, 7.43, 1.46], "O52": [6.8, 5.96, 3.22], "O53": [5.71, 3.0, 2.49], "O55": [4.62, 6.2, 6.27], "O57": [8.06, -0.37, 9.59], "O58": [1.07, 7.35, -2.21], "O59": [-1.24, 3.48, 7.76], "O63": [7.78, -0.72, 4.14], "O64": [2.13, -0.2, 10.16], "O65": [5.75, 3.69, 5.1], "O66": [0.28, 10.95, 10.08], "O69": [4.05, 5.62, 3.79], "O73": [-2.32, 10.29, 10.98], "O75": [-1.04, 6.05, 9.28], "O78": [3.36, 4.08, 6.81], "O81": [5.98, 12.51, 6.22], "W85": [4.09, 4.3, 5.07], "W86": [0.44, 6.67, 8.79], "W87": [4.61, 11.09, 6.27], "W88": [3.2, 1.1, 10.43], "W89": [7.36, 0.17, 5.84], "W93": [7.38, 9.08, 4.74], "W99": [1.9, 3.45, 7.83], "W100": [6.8, 2.56, 3.69], "W102": [4.6, 8.9, 0.47], "W103": [3.38, 7.73, 6.52], "Co108": [5.2, 6.92, 3.24]}}, {"charge": "−2", "unpaired_electrons": 3, "carriers": "on or beside the defect", "formation_energy_in_r2scan_ev": 9.47, "correction_included_in_hse06_ev": 0.22, "bonds_of_the_added_Co": "O at 1.94, O at 1.95, O at 1.99, O at 2.11, O at 2.14 Å", "new_bonds_between_anions": ["O26–O55 at 1.45 Å"], "atoms_with_most_spin": [{"atom": "Co108", "spin": 2.74}], "other_minima": [{"uncorrected_energy_over_this_in_hse06_ev": 0.11, "unpaired_electrons": 5}, {"uncorrected_energy_over_this_in_hse06_ev": 0.12, "unpaired_electrons": 3}, {"uncorrected_energy_over_this_in_hse06_ev": 0.36, "unpaired_electrons": 1}, {"uncorrected_energy_over_this_in_hse06_ev": 0.48, "unpaired_electrons": 1}, {"uncorrected_energy_over_this_in_hse06_ev": 0.89, "unpaired_electrons": 1}, {"uncorrected_energy_over_this_in_hse06_ev": 1.38, "unpaired_electrons": 5, "carriers": "some trapped elsewhere in the film"}], "unpaired_electrons_tried_in_either_method": [1, 3, 5], "starts": {"HSE06": 7, "r²SCAN": 22}, "largest_force_ev_per_angstrom": 0.045, "relaxed_positions_of_atoms_that_moved_over_0.15_angstrom": {"O2": [2.16, 7.18, 5.45], "O3": [7.24, 2.53, 9.29], "O5": [-0.37, 8.13, 4.35], "O6": [2.29, 2.38, 11.4], "O7": [0.42, 8.97, 12.12], "O9": [0.55, 8.24, 9.73], "O10": [2.91, 2.28, 8.88], "O12": [8.16, 3.86, 3.89], "O15": [6.56, 0.58, 7.55], "O17": [2.64, 7.4, 8.18], "O19": [4.92, 8.24, 7.96], "O20": [4.6, 11.23, 8.02], "O22": [6.34, 8.54, 3.41], "O23": [3.29, 2.75, 4.39], "O24": [5.14, 9.66, 10.13], "O26": [5.01, 7.3, 5.41], "O27": [7.93, 1.39, 2.83], "O28": [-0.06, 7.47, 7.22], "O35": [5.88, 10.11, 5.34], "O36": [5.77, -1.62, 5.83], "O39": [-1.39, 12.41, 5.95], "O40": [4.45, 6.91, 13.17], "O45": [3.82, 10.11, 1.45], "O48": [3.43, 9.52, 6.18], "O50": [4.68, 7.52, 1.55], "O52": [6.83, 5.97, 3.23], "O53": [5.81, 3.01, 2.47], "O55": [4.61, 6.18, 6.24], "O57": [8.06, -0.39, 9.58], "O58": [1.06, 7.35, -2.25], "O59": [-1.26, 3.47, 7.8], "O63": [7.81, -0.74, 4.16], "O64": [2.12, -0.21, 10.19], "O65": [5.82, 3.65, 5.12], "O66": [0.3, 10.95, 10.07], "O69": [3.88, 5.34, 3.82], "O73": [-2.3, 10.28, 10.96], "O75": [-1.04, 6.05, 9.29], "O78": [3.3, 4.03, 6.8], "O81": [5.99, 12.49, 6.22], "W85": [4.08, 4.09, 5.05], "W86": [0.44, 6.66, 8.78], "W87": [4.63, 11.04, 6.23], "W88": [3.2, 1.09, 10.45], "W89": [7.35, 0.14, 5.85], "W92": [6.69, 0.95, 9.37], "W93": [7.44, 9.09, 4.66], "W100": [6.86, 2.58, 3.72], "W102": [4.52, 8.91, 0.5], "W103": [3.38, 7.69, 6.5], "W104": [5.55, 11.69, 9.74], "Co108": [5.1, 6.84, 3.32]}}, {"charge": "−3", "unpaired_electrons": 4, "carriers": "on or beside the defect", "lowest_of_the_charges_tried_at_fermi_levels": "above 2.01 eV and below 2.64 eV", "formation_energy_in_r2scan_ev": 10.84, "correction_included_in_hse06_ev": 0.26, "bonds_of_the_added_Co": "O at 1.79, O at 1.85, O at 1.88, O at 1.97, O at 2.05 Å", "atoms_with_most_spin": [{"atom": "Co108", "spin": 3.18}, {"atom": "O26", "spin": 0.25, "from_the_added_atom_angstrom": 1.8, "bonds": "Co at 1.79, W at 1.88 Å"}, {"atom": "O52", "spin": 0.14, "from_the_added_atom_angstrom": 1.8, "bonds": "W at 1.79, Co at 1.85 Å"}, {"atom": "O50", "spin": 0.1, "from_the_added_atom_angstrom": 1.9, "bonds": "W at 1.78, Co at 1.88 Å"}], "other_minima": [{"uncorrected_energy_over_this_in_hse06_ev": 0.22, "unpaired_electrons": 2}, {"uncorrected_energy_over_this_in_hse06_ev": 2.09, "unpaired_electrons": 2, "carriers": "some trapped elsewhere in the film"}, {"uncorrected_energy_over_this_in_hse06_ev": 2.09, "unpaired_electrons": 4, "carriers": "some trapped elsewhere in the film"}], "unpaired_electrons_tried_in_either_method": [0, 2, 4], "starts": {"HSE06": 4, "r²SCAN": 16}, "largest_force_ev_per_angstrom": 0.05, "relaxed_positions_of_atoms_that_moved_over_0.15_angstrom": {"O2": [2.06, 7.74, 5.25], "O3": [7.26, 2.54, 9.31], "O5": [-0.49, 8.1, 4.36], "O6": [2.34, 2.37, 11.39], "O7": [0.46, 8.88, 12.08], "O9": [0.6, 8.21, 9.66], "O11": [0.29, 4.18, 12.24], "O12": [7.9, 3.97, 3.91], "O15": [6.54, 0.64, 7.56], "O17": [2.63, 7.6, 8.06], "O19": [4.98, 8.15, 7.81], "O20": [4.67, 11.39, 7.99], "O24": [5.1, 9.68, 9.95], "O26": [4.85, 7.82, 5.07], "O27": [7.87, 1.53, 2.81], "O28": [-0.06, 7.41, 7.14], "O34": [2.68, 9.81, 9.25], "O35": [6.0, 10.29, 5.28], "O36": [5.88, -1.5, 5.8], "O39": [-1.12, 12.46, 6.1], "O40": [4.6, 6.94, 12.98], "O42": [4.47, 6.8, 10.23], "O46": [3.22, 4.76, 11.91], "O48": [3.53, 9.72, 6.25], "O49": [-1.36, 9.66, 6.66], "O52": [6.76, 6.16, 3.25], "O53": [5.6, 2.91, 2.43], "O55": [3.7, 5.89, 6.29], "O58": [1.18, 7.29, -2.29], "O59": [-1.3, 3.62, 7.79], "O63": [7.87, -0.62, 4.14], "O66": [0.27, 10.89, 10.08], "O69": [4.14, 5.63, 3.73], "O73": [-2.33, 10.34, 11.01], "O75": [-0.87, 5.98, 9.25], "O78": [3.42, 3.55, 6.94], "O81": [6.1, 12.66, 6.24], "W83": [4.07, 8.35, 9.3], "W85": [3.91, 4.46, 5.05], "W86": [0.57, 6.63, 8.69], "W87": [4.69, 11.11, 6.21], "W89": [7.4, 0.21, 5.85], "W100": [6.65, 2.61, 3.72], "W101": [1.46, 9.67, 10.6], "W103": [3.4, 7.72, 6.27], "W104": [5.51, 11.68, 9.76], "W105": [3.36, 6.61, 11.89]}}, {"charge": "−4", "unpaired_electrons": 3, "carriers": "on or beside the defect", "lowest_of_the_charges_tried_at_fermi_levels": "above 2.64 eV", "formation_energy_in_r2scan_ev": 13.06, "correction_included_in_hse06_ev": 0.47, "bonds_of_the_added_Co": "O at 1.94, O at 1.94, O at 1.96, O at 2.00, O at 2.17 Å", "atoms_with_most_spin": [{"atom": "Co108", "spin": 2.72}], "unpaired_electrons_tried_in_either_method": [1, 3], "starts": {"HSE06": 1, "r²SCAN": 10}, "largest_force_ev_per_angstrom": 0.03, "relaxed_positions_of_atoms_that_moved_over_0.15_angstrom": {"O2": [2.31, 7.67, 5.1], "O3": [7.29, 2.46, 9.28], "O5": [-0.34, 8.04, 4.36], "O6": [2.37, 2.36, 11.4], "O7": [0.45, 8.87, 12.07], "O9": [0.63, 8.19, 9.65], "O10": [2.53, 1.79, 8.88], "O11": [0.31, 4.16, 12.27], "O12": [7.93, 3.93, 3.98], "O15": [6.48, 0.57, 7.55], "O17": [2.7, 7.55, 8.08], "O19": [5.06, 8.09, 7.86], "O20": [4.65, 11.38, 7.99], "O23": [2.6, 3.46, 4.54], "O24": [5.07, 9.67, 9.95], "O26": [5.04, 7.72, 5.19], "O27": [7.88, 1.51, 2.84], "O28": [0.02, 7.38, 7.12], "O34": [2.69, 9.78, 9.25], "O35": [5.97, 10.26, 5.26], "O36": [5.86, -1.56, 5.78], "O39": [-1.16, 12.37, 6.13], "O40": [4.57, 6.94, 13.02], "O42": [4.47, 6.76, 10.26], "O45": [3.75, 10.21, 1.35], "O46": [3.22, 4.74, 11.95], "O47": [-1.93, 11.35, 8.63], "O48": [3.56, 9.66, 6.3], "O49": [-1.38, 9.58, 6.66], "O50": [4.69, 7.65, 1.54], "O52": [6.88, 6.1, 3.05], "O53": [5.63, 2.94, 2.48], "O55": [3.72, 5.78, 6.37], "O57": [8.0, -0.38, 9.62], "O58": [1.13, 7.29, -2.3], "O59": [-1.35, 3.6, 7.81], "O63": [7.86, -0.65, 4.15], "O64": [2.08, -0.41, 10.4], "O66": [0.27, 10.86, 10.07], "O69": [4.14, 5.47, 3.76], "O73": [-2.29, 10.32, 11.08], "O75": [-0.84, 5.98, 9.22], "O78": [3.43, 3.44, 7.04], "O81": [6.08, 12.62, 6.24], "W83": [4.06, 8.29, 9.29], "W86": [0.6, 6.62, 8.65], "W87": [4.68, 11.08, 6.21], "W89": [7.36, 0.17, 5.86], "W92": [6.67, 0.91, 9.36], "W93": [7.49, 9.12, 4.66], "W100": [6.66, 2.6, 3.77], "W101": [1.46, 9.65, 10.59], "W103": [3.58, 7.65, 6.21], "W104": [5.48, 11.61, 9.76], "W105": [3.34, 6.6, 11.92], "Co108": [5.22, 7.06, 3.31]}}]}